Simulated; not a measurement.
{"formula": "Nb2MnFe5B2", "space_group": "P4/mbm", "property": "plasma frequency and Fermi velocity", "method": {"name": "r²SCAN", "program": "The DFT code and BoltzTraP2 26.3.1", "known_error": "In our tests on 28 metals, its plasma frequencies missed the measured ones by 13% in the median and were mostly too high, most of all in the magnets Fe and FeSn, at 1.7 and 2.6 times the measured."}, "notes": ["BoltzTraP2 interpolated the bands from 5146 irreducible k-points. The sums over the Fermi surface are at 300 K, without spin–orbit coupling, averaged over magnetic domains. The plasma frequency is Drude's, unscreened. All electrons are taken to have one mean free path λ, which isn't calculated. Correlations that make electrons heavier are left out.", "These are the figures of the magnetic order that is given, and can change much with that order.", "The remaining notes are on the crystal's structure and ground state.", "r²SCAN puts the magnetic metals Cr, Fe and Co too low in energy beside many of their compounds, so one that has been made can seem unstable, most of all where that element is among its competing phases.", "r²SCAN can give a metal moments that are too large, or that the real one lacks, and can choose the wrong order."], "caution": "The crystal's structure or ground state is in some doubt; see the notes after the results.", "structure": {"cell": {"a": 8.539, "c": 3.034}, "sites": [["Nb", "4g", 0.1762, 0.6762, 0], ["Mn", "2a", 0, 0, 0], ["Fe", "2c", 0, 0.5, 0.5], ["Fe", "8j", 0.0671, 0.2181, 0.5], ["B", "4g", 0.3793, 0.8793, 0]], "relaxed_in": "r²SCAN", "starting_structure": "a calculated one from the Alexandria database"}, "values": {"plasma_frequency_eV": 2.73, "rms_fermi_velocity_1e5_m_per_s": 2.16, "resistivity_times_mean_free_path_1e-16_ohm_m2": 16.6, "lowest_plasma_frequency_eV": 2.14, "highest_plasma_frequency_eV": 3.65, "resistivity_times_mean_free_path_along_best_axis_1e-16_ohm_m2": 11.4, "resistivity_times_mean_free_path_along_worst_axis_1e-16_ohm_m2": 21.6}, "ground_state": {"method": "r²SCAN", "program": "dft", "energy_above_hull_meV_per_atom": 179, "magnetic_order": "antiferromagnetic"}, "notes_on_the_results": {"notes": ["The plasma frequency is 2.14 eV in the ab plane and 3.65 along c, with a root mean square of 2.73. On their own k-mesh, these sums have 0.68 states per eV and atom at the Fermi level.", "The resistivity times λ is 21.6 × 10⁻¹⁶ Ω m² in the ab plane and 11.4 along c, with a harmonic mean of 16.6.", "The remaining notes are on the crystal's structure and ground state.", "In its magnetic order, a distortion shifts atoms by up to 0.01 Å, which is averaged out in the structure that is given."]}, "run_times": {"this_property": ["r²SCAN single point with band energies, 28 runs (20 atoms, 400 k-points, spin-polarised): from 46 s (bands at 100 k-points) to 3.6 min (bands at 366 k-points) on 16 vCPUs, summing to 46 min.", "BoltzTraP2, band interpolation and Boltzmann transport, 4 runs (20 atoms, 26 bands): from 6 s (266 irreducible k-points) to 21 s (1,830 irreducible k-points) on 4 vCPUs (Intel Xeon), summing to 42 s.", "BoltzTraP2, band interpolation and Boltzmann transport (20 atoms, 26 bands, 5,146 irreducible k-points): 2.7 min on 32 vCPUs (AMD EPYC).", "Together these used 14 vCPU-hours."]}}